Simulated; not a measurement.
{"formula": "C34H30N4S2", "space_group": "P-1", "property": "spin–orbit splittings at the band edges", "method": {"name": "r²SCAN with spin–orbit coupling", "program": "dft", "known_error": "In our tests on 11 semiconductors with no atom heavier than tellurium, r²SCAN's split-off energies were typically 5% under the measured ones (in Carrier and Wei, arXiv:cond-mat/0403409), while its gaps are usually too narrow, and its spin splittings have had only one test against measurement (Sakano et al., arXiv:1205.3005)."}, "notes": ["The bands, and so the gap, were made self-consistent with spin–orbit coupling, with no atom moved.", "The crystal has an inversion, which with time reversal keeps every level twofold, so no band's spins are split.", "Coordinates of k are in the reciprocal axes of the conventional cell."], "caution": "The crystal's structure or ground state is in some doubt; see the notes after the results.", "structure": {"cell": {"a": 4.51, "b": 9.098, "c": 16.825, "alpha": 74.85, "beta": 89.22, "gamma": 89.68}, "sites": [["C", "2i", 0.0061, 0.4064, 0.1612], ["C", "2i", 0.0625, 0.9309, 0.7851], ["C", "2i", 0.1024, 0.5519, 0.1196], ["C", "2i", 0.1316, 0.1429, 0.1499], ["C", "2i", 0.1573, 0.2988, 0.1252], ["C", "2i", 0.2044, 0.5927, 0.7754], ["C", "2i", 0.2651, 0.4478, 0.7698], ["C", "2i", 0.2738, 0.3658, 0.6379], ["C", "2i", 0.2925, 0.0415, 0.1144], ["C", "2i", 0.2826, 0.2627, 0.5124], ["C", "2i", 0.2764, 0.1599, 0.3865], ["C", "2i", 0.3127, 0.5446, 0.0549], ["C", "2i", 0.3481, 0.3883, 0.0578], ["C", "2i", 0.4533, 0.3967, 0.7085], ["C", "2i", 0.4656, 0.3068, 0.5778], ["C", "2i", 0.4673, 0.2075, 0.4494], ["C", "2i", 0.4644, 0.658, 0.9975], ["H", "2i", 0.102, 0.2818, 0.6638], ["H", "2i", 0.1123, 0.0747, 0.4168], ["H", "2i", 0.1258, 0.1731, 0.5428], ["H", "2i", 0.1459, 0.3599, 0.4803], ["H", "2i", 0.1585, 0.4702, 0.6054], ["H", "2i", 0.1528, 0.2571, 0.3494], ["H", "2i", 0.3093, 0.692, 0.7354], ["H", "2i", 0.4082, 0.1103, 0.3451], ["H", "2i", 0.3699, 0.6069, 0.4515], ["H", "2i", 0.3936, 0.888, 0.5184], ["H", "2i", 0.3782, 0.5162, 0.3158], ["H", "2i", 0.378, 0.7028, 0.5819], ["H", "2i", 0.4381, 0.7761, 0.998], ["H", "2i", 0.4093, 0.793, 0.388], ["H", "2i", 0.4281, 0.7078, 0.2611], ["N", "2i", 0.2219, 0.9953, 0.7333], ["N", "2i", 0.4171, 0.9511, 0.0893], ["S", "2i", 0.0643, 0.3126, 0.8432]], "relaxed_in": "r²SCAN+rVV10", "starting_structure": "a measured one from the Crystallography Open Database"}, "values": {"r²SCAN_gap_without_the_coupling_eV": 0.31, "r²SCAN_gap_with_the_coupling_eV": 0.31, "valence_top_at": "near k = (0.5, 0.5, 0.13)", "conduction_bottom_at": "near k = (0, 0.5, 0.33)", "valence_spin_splitting_meV": 0, "valence_spin_splitting_coefficient_α_eV_Å": 0, "conduction_spin_splitting_meV": 0, "conduction_spin_splitting_coefficient_α_eV_Å": 0}, "ground_state": {"method": "r²SCAN+rVV10", "program": "dft", "energy_above_hull_meV_per_atom": 220, "magnetic_order": "none"}, "notes_on_the_results": {"notes": ["Without the coupling, neither edge is a threefold level that lies clear of the other bands, so no split-off energy is given.", "The remaining notes are on the crystal's structure and ground state.", "The crystal's relaxation moved far from the starting structure.", "Its volume ends 8% smaller than in the measured structure from which it began. The calculation leaves out thermal and zero-point expansion.", "In r²SCAN+rVV10, a gap as narrow as this crystal's is often half the real one, or less."]}, "run_times": {"this_property": ["r²SCAN single point, 2 runs (70 atoms): 8 s (20 k-points) and 18 s (64 k-points) on 16 vCPUs (AMD EPYC).", "r²SCAN single point with band energies, 3 runs (70 atoms, 36 k-points): from 17 s (bands at 30 k-points) to 28 s (bands at 139 k-points) on 16 vCPUs (AMD EPYC), summing to 71 s.", "r²SCAN+SOC single point with band energies (70 atoms, 30 k-points, with a search for the band edges over many further k-points): 35 s on 16 vCPUs (AMD EPYC).", "Together these used 35 vCPU-minutes."]}}